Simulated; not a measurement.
{"reaction": "[Zn(C₂H₄NO₂)₂(H₂O)₂] + C₂H₄NO₂⁻ ⇌ [Zn(C₂H₄NO₂)₃]⁻ + 2 H₂O", "what": "Binding of C₂H₄NO₂⁻, to give Zn(II) with 3 × glycinate, at a net charge of −1", "ligand": {"name": "glycinate", "as_a_neutral_molecule": "C₂H₅NO₂", "SMILES_without_its_movable_protons,_and_with_its_donors_numbered": "[NH2:1]CC([O-:2])=[O:3]"}, "about": "An equilibrium in water at 25 °C and infinite dilution, of the sort that decides what wet etches, cleans and polishes dissolve and keep in solution. A complex here has one central atom, and is given in its lowest form found, with whatever number of bound waters that has. Ions and ligands are crossed to fill series, so many of these species would really precipitate, polymerise or react further, or form too slowly to be seen, and none of that is considered.", "series": ["Binding of C₂H₄NO₂⁻, to give M(II) with 3 × glycinate, at a net charge of −1", "Binding of L, with a charge of −1, to give Zn(II) with 3 × L, at a net charge of −1", "Binding of C₂H₄NO₂⁻, to give Zn(II) with n × glycinate, at a net charge of +2 − n"], "method": {"solvent": "There are two models of the water, both inside a continuum. The fuller one gives each solute 12 explicit outer waters, beyond any that are bound to its centre. The other has no outer waters. The continuum has no hydrogen bonds, and hydrates small or highly charged ions too weakly, so without outer waters a reaction that neutralises charge is often too favourable by many powers of ten.", "structures": "The learned potential OrbMol-v2, with a cheap continuum and corrections from DFT, searched the number of bound waters, the donors, the protons' places, the shape and the conformation. The lowest forms were then relaxed in B3LYP-D4 by PySCF, in C-PCM water with SMD's radii, with def2-SVP on H to F, def2-TZVP on heavier atoms (less the main groups' f functions), and diffuse functions on N, chalcogens and halogens. They were ranked by their free energy in ωB97M-V, the main method, less 8 kJ/mol for each bound water, which is our estimate of its gain from outer waters. The lowest was given outer waters, as were any close second and any likely form with one or two more bound waters, which may last only among outer ones. The lowest of those was then taken, by that method and the potential's vibrations, or by DFT's own where those were in doubt. It's used in every method. The model with no outer waters uses the form from which that cluster was begun, which needn't be its own lowest. Except under its clusters, a species is described below as it is with no outer waters.", "outer_waters": "The learned potential searched about 250 arrangements of the outer waters on that form, and B3LYP-D4 relaxed the whole of the likeliest cluster in which the solute keeps its protons and ligands. Its vibrations are from one-sided differences of DFT's forces, less the potential's estimate of their anharmonic error. A solute X has the chemical potential of X(H₂O)₁₂, less that of (H₂O)₁₂ at a twelfth of the liquid's concentration. One minimum so stands for the liquid's many arrangements. Bound waters may come off as it relaxes, which leaves more than 12 outer ones, and those further ones are subtracted at water's own chemical potential. The solute's conformation isn't searched again among the waters, so it may keep an inner hydrogen bond that they would really open. A free ligand, or an ion with only water's ligands, usually has the mean of two or three independent searches. Any CCSD(T) value with outer waters is ωB97M-V's, plus what CCSD(T) changes in the reaction without them, in which each proton is for this counted as H₃O⁺ less H₂O. There is none if a species has another form among the waters.", "free_energies": "All methods share the terms for nuclear motion: a rigid rotor with B3LYP-D4's unscaled harmonic vibrations, from differences of its forces, with Grimme's free-rotor entropy for modes under about 100 cm⁻¹. Small imaginary wavenumbers, which waters' nearly free turns often give, count as real. The terms include the spin's multiplicity and the symmetry number, which for a complex and its clusters is that of its donors on the nearest ideal polyhedron, halved if it's chiral and its ligand isn't. A linear complex has the whole molecule's, if that is larger. Other forms, conformers and orbital degeneracy aren't counted. Solutes are at 1 mol/L, and water is the pure liquid.", "energies": "Final energies are single points by PySCF, in the def2-TZVPD basis with density fitting, in SMD's continuum of water at 25 °C, with SMD18's radii for Br and I and at least 2 Å for each metal. Elements past Kr have def2's scalar-relativistic core potentials, and there is no other relativity, no spin–orbit coupling and no counterpoise correction. The second continuum is C-PCM, with 1.2 times the van der Waals radii (1.32 Å for H, and at least 2.4 Å for metals) and no surface tensions. The values in a vacuum are on the same structures. There most ions with two or more negative charges don't bind their last electrons, which only the basis holds in.", "water": "With outer waters, a water molecule's chemical potential is the step from (H₂O)₁₂ to (H₂O)₁₃, by the means of about 16 searches of each. Without them, it's that of one molecule in the continuum, at 55.34 mol/L.", "properties": "Charges, spins and Wiberg's bond orders are of ωB97M-V's orbitals in SMD, in intrinsic atomic orbitals that are built on the free atoms' Hartree–Fock orbitals. The frontier levels are that calculation's too, where the lowest empty one is often a diffuse state, and the dipole is about the centre of mass.", "tests": "Of 464 species that were searched again with twice the starts, 13 came out over 14 kJ/mol lower with outer waters, which is 2.5 powers of ten in a constant, and 13 as much higher. The largest fall was 25 kJ/mol. Of 925 searches of outer waters on ions that had several, 1 ended over 25 kJ/mol above their middle one, or the lower of two. Such a stray is left out, but wouldn't be noticed in a complex with a ligand, which nearly always has only one. In 189 reactions with no outer waters, ωB97M-V/def2-QZVPPD was 2.9 kJ/mol from the main method on average (4.2% of their free energies' mean size). In 189 reactions with no outer waters, ωB97M-V by Psi4 was 0.9 kJ/mol from the main method on average (1.3% of their free energies' mean size).", "runs": "The runs below include those on rival forms, whose warnings needn't apply to the forms that are used."}, "results": [{"model": "with 12 outer waters", "equation": "[Zn(C₂H₄NO₂)₂(H₂O)₂] + C₂H₄NO₂⁻ ⇌ [Zn(C₂H₄NO₂)₃]⁻ + 2 H₂O", "known_error": "Against 553 binding constants that were measured, or follow from measured constants, ωB97M-V's values with 12 outer waters were 2.5 powers of ten off on average (50% of their mean size), with a mean error of +1.8. The other methods' average misses were: PBE0-D3(BJ) 3.3, r²SCAN-D4 2.9, CCSD(T) 2.5 (on 131). Between like-charged cases that differ only in the ion or the ligand, the 2741 changes were off by 67% of their measured mean size, and 92% of the 1754 of a power of ten or more had the right sign. Within one oxidation state, the 2708 changes were off by 67% of their measured mean size, and 92% of the 1736 of a power of ten or more had the right sign. The check of ωB97M-V, whose marks were 2 powers of ten, 50% and 85%, was missed. For the 172 with a ligand that we class, like this one, as binding by two donors, the mean error was +2.3, with a standard deviation of 1.8. For the 16 with this case's charges, the mean error was −0.1, with a standard deviation of 2.0. For the 45 with this ion, the mean error was +2.7, with a standard deviation of 2.1. For the 20 with this ligand, the mean error was +0.5, with a standard deviation of 1.9.", "scatter": "Independent searches of one solute's outer waters scatter by about 6 kJ/mol, which here is a standard deviation of about 1.5 in the value.", "log₁₀ K of binding": {"ωB97M-V": 4.4, "PBE0-D3(BJ)": 4.8, "r²SCAN-D4": 3.1}, "agreement": "The 3 methods agree in sign, and span 1.7, or 39% of ωB97M-V's value. They share the structures and the model of the water, whose errors aren't in that spread."}, {"model": "with no outer waters", "equation": "[Zn(C₂H₄NO₂)₂(H₂O)₂] + C₂H₄NO₂⁻ ⇌ [Zn(C₂H₄NO₂)₃]⁻ + 2 H₂O", "known_error": "Against 553 binding constants that were measured, or follow from measured constants, ωB97M-V's values with no outer waters were 9.3 powers of ten off on average (185% of their mean size), with a mean error of +9.3. The other methods' average misses were: PBE0-D3(BJ) 10.0, r²SCAN-D4 10.1, LC-ωPBE-D3(BJ) 10.4, CCSD(T) 9.1 (on 188). Between like-charged cases that differ only in the ion or the ligand, the 2741 changes were off by 121% of their measured mean size, and 93% of the 1754 of a power of ten or more had the right sign. Within one oxidation state, the 2708 changes were off by 120% of their measured mean size, and 93% of the 1736 of a power of ten or more had the right sign. The check of ωB97M-V, whose marks were 2 powers of ten, 50% and 85%, was missed. For the 172 with a ligand that we class, like this one, as binding by two donors, the mean error was +9.8, with a standard deviation of 4.6. For the 16 with this case's charges, the mean error was +8.7, with a standard deviation of 4.2. For the 45 with this ion, the mean error was +8.0, with a standard deviation of 5.3. For the 20 with this ligand, the mean error was +7.0, with a standard deviation of 3.0.", "log₁₀ K of binding": {"ωB97M-V": 8.5, "PBE0-D3(BJ)": 8.8, "r²SCAN-D4": 8.3, "LC-ωPBE-D3(BJ)": 9.7}, "agreement": "The 4 methods agree in sign, and span 1.4, or 16% of ωB97M-V's value. They share the structures and the model of the water, whose errors aren't in that spread.", "in_another_continuum": {"ωB97M-V in C-PCM": 10.1}}], "free_energy's_parts_kJ_per_mol": {"ωB97M-V energy in a vacuum": -176.0, "ωB97M-V SMD solvation": 127.2, "B3LYP-D4 nuclear motion, with spin and symmetry": 0.1, "total with no outer waters": -48.6, "ωB97M-V change to the model with outer waters": 23.3, "total with 12 outer waters": -25.3}, "species": [{"species": "[Zn(C₂H₄NO₂)₂(H₂O)₂]", "spin": "singlet", "coordination_number": 6, "shape": "octahedral", "opposite_each_other": ["H₂O and carboxyl O of C₂H₄NO₂", "H₂O and carboxyl O of C₂H₄NO₂", "amine N of C₂H₄NO₂ and amine N of C₂H₄NO₂"], "bonds_to_the_centre": [{"donor": "amine N of C₂H₄NO₂", "B3LYP-D4_lengths_Å": [2.112, 2.113], "ωB97M-V_bond_orders": [0.16, 0.16]}, {"donor": "carboxyl O of C₂H₄NO₂", "B3LYP-D4_lengths_Å": [2.122, 2.122], "ωB97M-V_bond_orders": [0.11, 0.11]}, {"donor": "H₂O", "B3LYP-D4_lengths_Å": [2.236, 2.236], "ωB97M-V_bond_orders": [0.08, 0.08]}], "ωB97M-V_charges_e": {"Zn": 1.53, "C₂H₄NO₂, on average": -0.82, "H₂O, on average": 0.05}, "most_positive_proton": {"on": "O", "ωB97M-V_charge_e": 0.427, "B3LYP-D4_bond_length_Å": 0.971}, "ωB97M-V_levels_eV": {"highest filled": -9.672, "lowest empty": 0.548}, "ωB97M-V_dipole_D": 20.67, "ωB97M-V_SMD_solvation_energy_kJ_per_mol": -251.1, "B3LYP-D4_zero_point_energy_kJ_per_mol": 492.7, "symmetry_number": 1.0, "searched": {"relaxations by the learned potential": 528, "constitutions ranked by DFT": 56, "forms that DFT began to relax": 15}, "other_forms": [{"form": "[Zn(C₂H₄NO₂)₂(H₂O)]", "spin": "singlet", "shape": "trigonal bipyramidal", "donors": {"amine N of C₂H₄NO₂": 2, "carboxyl O of C₂H₄NO₂": 2, "H₂O": 1}, "free_energy_above_it_with_no_outer_waters_kJ_per_mol": {"ωB97M-V": -1.8, "PBE0-D3(BJ)": -6.6, "r²SCAN-D4": -0.7, "LC-ωPBE-D3(BJ)": -8.3}}, {"form": "[Zn(C₂H₄NO₂)₂]", "spin": "singlet", "shape": "tetrahedral", "donors": {"amine N of C₂H₄NO₂": 2, "carboxyl O of C₂H₄NO₂": 2}, "free_energy_above_it_with_no_outer_waters_kJ_per_mol": {"ωB97M-V": -3.3, "PBE0-D3(BJ)": -11.1, "r²SCAN-D4": 0.0, "LC-ωPBE-D3(BJ)": -15.9}}], "forms_compared_with_outer_waters": {"about": "Each is from its own search, and as DFT left it. Their free energies are by ωB97M-V and the learned potential's vibrations, and are unsure by about 10 kJ/mol. ", "forms": [{"form": "[Zn(C₂H₄NO₂)₂(H₂O)₂]", "spin": "singlet", "shape": "octahedral", "donors": {"amine N of C₂H₄NO₂": 2, "carboxyl O of C₂H₄NO₂": 2, "H₂O": 2}, "free_energy_kJ_per_mol": 0}, {"form": "[Zn(C₂H₄NO₂)₂(H₂O)]", "spin": "singlet", "shape": "trigonal bipyramidal", "donors": {"amine N of C₂H₄NO₂": 2, "carboxyl O of C₂H₄NO₂": 2, "H₂O": 1}, "free_energy_kJ_per_mol": 7}]}, "its_clusters_with_outer_waters": [{"hydrogen_bonds_given_to_the_outer_waters": 5, "hydrogen_bonds_taken_from_them": 7, "ωB97M-V_charge_on_them_e": -0.13, "B3LYP-D4_bonds_to_the_centre_Å": {"amine N of C₂H₄NO₂": [2.108, 2.122], "carboxyl O of C₂H₄NO₂": [2.146, 2.179], "H₂O": [2.184, 2.208]}, "ωB97M-V_chemical_potential_less_that_with_no_outer_waters_kJ_per_mol": -17.3}]}, {"species": "C₂H₄NO₂⁻", "spin": "singlet", "most_positive_proton": {"on": "N", "ωB97M-V_charge_e": 0.298, "B3LYP-D4_bond_length_Å": 1.021}, "ωB97M-V_most_negative_donor's_charge_e": -0.8, "ωB97M-V_levels_eV": {"highest filled": -9.152, "lowest empty": 1.204}, "ωB97M-V_dipole_D": 8.14, "ωB97M-V_SMD_solvation_energy_kJ_per_mol": -314.9, "B3LYP-D4_zero_point_energy_kJ_per_mol": 174.2, "symmetry_number": 1, "searched": {"relaxations by the learned potential": 132, "constitutions ranked by DFT": 1, "forms that DFT began to relax": 1}, "its_clusters_with_outer_waters": [{"hydrogen_bonds_given_to_the_outer_waters": 0, "hydrogen_bonds_taken_from_them": 6, "ωB97M-V_charge_on_them_e": -0.44, "ωB97M-V_chemical_potential_less_that_with_no_outer_waters_kJ_per_mol": -21.5}, {"hydrogen_bonds_given_to_the_outer_waters": 0, "hydrogen_bonds_taken_from_them": 6, "ωB97M-V_charge_on_them_e": -0.46, "ωB97M-V_chemical_potential_less_that_with_no_outer_waters_kJ_per_mol": -17.7}, {"hydrogen_bonds_given_to_the_outer_waters": 0, "hydrogen_bonds_taken_from_them": 5, "ωB97M-V_charge_on_them_e": -0.42, "ωB97M-V_chemical_potential_less_that_with_no_outer_waters_kJ_per_mol": -10.9}]}, {"species": "[Zn(C₂H₄NO₂)₃]⁻", "spin": "singlet", "coordination_number": 6, "shape": "distorted octahedral", "opposite_each_other": ["amine N of C₂H₄NO₂ and amine N of C₂H₄NO₂", "amine N of C₂H₄NO₂ and carboxyl O of C₂H₄NO₂", "carboxyl O of C₂H₄NO₂ and carboxyl O of C₂H₄NO₂"], "bonds_to_the_centre": [{"donor": "amine N of C₂H₄NO₂", "B3LYP-D4_lengths_Å": [2.149, 2.158, 2.169], "ωB97M-V_bond_orders": [0.14, 0.14, 0.12]}, {"donor": "carboxyl O of C₂H₄NO₂", "B3LYP-D4_lengths_Å": [2.159, 2.163, 2.168], "ωB97M-V_bond_orders": [0.1, 0.1, 0.1]}], "ωB97M-V_charges_e": {"Zn": 1.52, "C₂H₄NO₂, on average": -0.84}, "most_positive_proton": {"on": "N", "ωB97M-V_charge_e": 0.328, "B3LYP-D4_bond_length_Å": 1.021}, "ωB97M-V_levels_eV": {"highest filled": -9.395, "lowest empty": 0.786}, "ωB97M-V_dipole_D": 13.57, "ωB97M-V_SMD_solvation_energy_kJ_per_mol": -377.2, "B3LYP-D4_zero_point_energy_kJ_per_mol": 549.1, "symmetry_number": 0.5, "searched": {"relaxations by the learned potential": 352, "constitutions ranked by DFT": 32, "forms that DFT began to relax": 9}, "other_forms": [{"form": "[Zn(C₂H₄NO₂)₃(H₂O)]⁻", "spin": "singlet", "shape": "octahedral", "donors": {"amine N of C₂H₄NO₂": 3, "carboxyl O of C₂H₄NO₂": 2, "H₂O": 1}, "free_energy_above_it_with_no_outer_waters_kJ_per_mol": {"ωB97M-V": 29.3, "PBE0-D3(BJ)": 30.5, "r²SCAN-D4": 27.8, "LC-ωPBE-D3(BJ)": 33.1}}], "B3LYP-D4_harmonic_wavenumbers_cm⁻¹": "30 32 48 67 69 79 109 119 126 132 148 155 163 174 209 215 240 271 386 403 409 478 486 491 552 558 562 586 588 592 711 713 715 902 903 906 929 933 935 1032 1037 1040 1085 1086 1087 1156 1158 1160 1309 1310 1314 1354 1356 1357 1406 1406 1409 1444 1444 1449 1591 1592 1592 1598 1600 1608 3057 3059 3061 3112 3113 3116 3492 3494 3496 3565 3566 3568", "B3LYP-D4_atoms_Å": "Zn 0.000 0.000 0.000; N 1.551 -1.137 1.004; C 1.295 -1.094 2.448; C 0.583 0.197 2.879; O 0.012 0.884 1.974; O 0.579 0.478 4.098; H 1.614 -2.101 0.675; H 2.449 -0.700 0.786; H 2.209 -1.213 3.049; H 0.620 -1.923 2.714; N -1.580 -1.412 0.409; C -2.832 -0.683 0.641; C -2.877 0.653 -0.114; O -1.775 1.120 -0.543; O -3.988 1.216 -0.233; H -1.661 -2.008 -0.417; H -1.373 -2.032 1.193; H -2.908 -0.438 1.712; H -3.724 -1.271 0.376; N 1.208 1.534 -0.899; C 1.145 1.406 -2.360; C 0.860 -0.032 -2.814; O 0.385 -0.838 -1.952; O 1.080 -0.318 -4.013; H 2.168 1.411 -0.571; H 0.920 2.467 -0.603; H 2.061 1.761 -2.857; H 0.312 2.020 -2.737", "its_clusters_with_outer_waters": [{"hydrogen_bonds_given_to_the_outer_waters": 4, "hydrogen_bonds_taken_from_them": 8, "ωB97M-V_charge_on_them_e": -0.48, "B3LYP-D4_bonds_to_the_centre_Å": {"amine N of C₂H₄NO₂": [2.145, 2.145, 2.154], "carboxyl O of C₂H₄NO₂": [2.146, 2.15, 2.203]}, "ωB97M-V_chemical_potential_less_that_with_no_outer_waters_kJ_per_mol": -28.8}], "the_first_cluster's_B3LYP-D4_atoms_Å": "Zn 0.000 0.000 0.000; N 1.200 -1.193 1.333; C 0.831 -0.944 2.729; C 0.078 0.374 2.919; O -0.412 0.933 1.892; O -0.043 0.818 4.090; H 1.133 -2.186 1.112; H 2.171 -0.913 1.149; H 1.700 -0.947 3.405; H 0.150 -1.735 3.081; N -1.712 -1.292 -0.047; C -2.938 -0.489 -0.036; C -2.745 0.863 -0.725; O -1.553 1.233 -0.959; O -3.773 1.532 -0.989; H -1.665 -1.847 -0.910; H -1.714 -1.956 0.727; H -3.222 -0.271 1.006; H -3.791 -1.003 -0.506; N 1.457 1.448 -0.615; C 1.688 1.330 -2.058; C 1.410 -0.083 -2.564; O 0.814 -0.879 -1.780; O 1.758 -0.381 -3.737; H 2.315 1.200 -0.114; H 1.213 2.411 -0.363; H 2.712 1.608 -2.354; H 1.004 2.001 -2.598; O -0.856 3.369 4.664; H -0.556 2.446 4.462; H -0.058 3.830 4.963; O -1.069 3.615 -2.203; H -1.952 4.026 -2.082; H -1.208 2.717 -1.810; O -1.780 -2.904 -2.709; H -2.568 -3.349 -3.056; H -1.343 -2.493 -3.495; O 2.780 -2.995 -3.509; H 2.413 -2.106 -3.717; H 2.075 -3.404 -2.960; O 1.041 -0.407 6.284; H 0.668 -0.003 5.462; H 1.487 -1.210 5.977; O -3.750 4.181 -1.585; H -3.825 4.649 -0.740; H -3.757 3.216 -1.344; O 0.741 -3.592 -1.641; H 0.827 -2.610 -1.623; H -0.163 -3.697 -2.000; O -0.420 -1.757 -4.825; H 0.388 -1.317 -4.470; H -0.085 -2.451 -5.413; O -1.399 3.467 1.898; H -1.259 3.684 2.844; H -1.104 2.524 1.862; O 4.545 -2.126 -1.574; H 4.890 -2.918 -1.135; H 3.916 -2.467 -2.259; O 0.442 4.391 0.009; H -0.177 4.128 0.729; H -0.066 4.202 -0.813; O 3.850 -0.211 0.287; H 4.669 -0.060 0.781; H 4.082 -0.894 -0.388"}], "run_times": ["a search by a learned potential (OrbMol-v2, with a cheap continuum), with single points by B3LYP-D4 in C-PCM water in PySCF (31 atoms): 632 s on 16 vCPUs (AMD EPYC).", "relaxation of the likeliest forms by B3LYP-D4 in C-PCM water, in PySCF (25 atoms): 710 s on 8 vCPUs (Intel Xeon).", "a search by a learned potential (OrbMol-v2, with a cheap continuum), with single points and forces by B3LYP-D4 in C-PCM water in PySCF, 2 runs (31 to 37 atoms): 980 to 1,294 s each on 16 vCPUs (AMD EPYC, Intel Xeon).", "relaxation of the likeliest forms by B3LYP-D4 in C-PCM water, in PySCF, 2 runs (28 to 34 atoms): 1,109 to 1,216 s each on 16 vCPUs (AMD EPYC, Intel Xeon).", "a search by a learned potential (OrbMol-v2, with a cheap continuum), with single points by B3LYP-D4 in C-PCM water in PySCF, 2 runs (3 to 9 atoms): 18 to 51 s each on 8 vCPUs (AMD EPYC).", "relaxation of the likeliest forms by B3LYP-D4 in C-PCM water, in PySCF, 2 runs (3 to 9 atoms): 17 to 30 s each on 4 vCPUs (AMD EPYC).", "vibrations by B3LYP-D4 in C-PCM water, in PySCF, 2 runs (3 to 9 atoms): 5 to 64 s each on 4 vCPUs (AMD EPYC, Intel Xeon).", "def2-TZVPD single points in PySCF, in four functionals in SMD water, and in ωB97M-V also in C-PCM and a vacuum, 6 runs (3 to 22 atoms): 11 to 1,001 s each on 4 vCPUs (AMD EPYC).", "def2-TZVPD single points in PySCF, in four functionals in SMD water, and in ωB97M-V also in C-PCM and a vacuum, 8 runs (25 to 34 atoms): 383 to 1,245 s each on 8 vCPUs (AMD EPYC, Intel Xeon).", "vibrations by B3LYP-D4 in C-PCM water, in PySCF, 4 runs (19 to 28 atoms): 363 to 1,498 s each on 16 vCPUs (AMD EPYC, Intel Xeon).", "a search of outer waters by a learned potential (OrbMol-v2, with a cheap continuum), 6 runs (45 to 64 atoms): 724 to 2,006 s each on 32 vCPUs (AMD EPYC, Intel Xeon).", "relaxation with outer waters by B3LYP-D4 in C-PCM water, in PySCF, 2 runs (61 to 64 atoms): 1,056 to 1,725 s each on 32 vCPUs (AMD EPYC, Intel Xeon).", "def2-TZVPD single points in PySCF, in three functionals in SMD water, 3 runs (58 to 64 atoms): 821 to 1,293 s each on 32 vCPUs (AMD EPYC).", "relaxation with outer waters by B3LYP-D4 in C-PCM water, in PySCF, 4 runs (45 to 58 atoms): 525 to 1,499 s each on 16 vCPUs (AMD EPYC).", "vibrations with outer waters by B3LYP-D4 in C-PCM water, in PySCF, 10 runs (45 to 64 atoms): 1,414 to 6,315 s each on 32 vCPUs (AMD EPYC, Intel Xeon).", "def2-TZVPD single points in PySCF, in three functionals in SMD water, 3 runs (45 atoms): 602 to 894 s each on 16 vCPUs (AMD EPYC).", "vibrations by B3LYP-D4 in C-PCM water, in PySCF (31 atoms): 1,000 s on 32 vCPUs (Intel Xeon)."]}